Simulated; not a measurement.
{"formula": "Li3ScP2", "space_group": "P-3m1", "property": "effective masses", "method": {"name": "r²SCAN without spin–orbit coupling or phonons, as the bare bands' conductivity masses, averaged over each edge's carriers at 300 K", "program": "The DFT code and BoltzTraP2 26.3.1"}, "notes": ["A carrier's mass is the harmonic mean over directions.", "The distance to the next band is the least at one k-point, among the states within 0.1 eV of the edge."], "caution": "Some of these results are doubtful; see the notes after them.", "structure": {"cell": {"a": 4, "c": 6.326}, "sites": [["Li", "1a", 0, 0, 0], ["Li", "2d", "1/3", "2/3", 0.1559], ["Sc", "1b", 0, 0, 0.5], ["P", "2d", "1/3", "2/3", 0.7405]], "relaxed_in": "r²SCAN", "starting_structure": "a calculated one, made by putting other elements into a structure from the Materials Project or the Crystallography Open Database and relaxing it with the learned potential PET-OMat"}, "values": {"electron_mass_mₑ": 0.43, "electron_masses_by_direction_mₑ": {"in the ab plane": 0.4, "along c": 0.5}, "electron_density_of_states_mass_mₑ": 1.2, "effective_density_of_conduction_states_at_300_K_per_cm3": 3.2e+19, "conduction_bottom_at": "L", "distance_to_the_next_conduction_band_eV": 1.76, "hole_mass_mₑ": 0.32, "hole_masses_by_direction_mₑ": {"in the ab plane": 0.91, "along c": 0.14}, "hole_density_of_states_mass_mₑ": 0.48, "effective_density_of_valence_states_at_300_K_per_cm3": 8.3e+18, "valence_top_at": "Γ", "distance_to_the_next_valence_band_eV": 0.41}, "ground_state": {"method": "r²SCAN", "program": "dft", "energy_above_hull_meV_per_atom": 29, "magnetic_order": "none"}, "notes_on_the_results": {"notes": ["The gap of these bands, 0.12 eV, is well under HSE06's with spin–orbit coupling, 0.44, so a light band's mass is probably too light.", "The remaining notes are on the crystal's structure and ground state.", "In r²SCAN, a gap as narrow as this crystal's is often half the real one, or less."], "on_the_method": {"known_error": "These bands' gap is far from HSE06's, which our tests don't cover, and a light band's mass can then be off by a factor of two or more."}}, "run_times": {"this_property": ["r²SCAN single point with band energies, 5 runs (6 atoms, 288 k-points): from 11 s (bands at 80 k-points) to 16 s (bands at 255 k-points) on 4 vCPUs (Intel Xeon), summing to 70 s.", "BoltzTraP2, band interpolation and Boltzmann transport (6 atoms, 4 bands, 509 irreducible k-points): 8 s on 4 vCPUs (Intel Xeon).", "Together these used 5.2 vCPU-minutes."]}}